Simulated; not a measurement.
{"property": "capture of carriers at a defect's level", "host": "monoclinic HfO₂", "formula": "HfO2", "space_group": "P2_1/c", "defect": "Zr on a site of Hf", "symbol": "Zr_Hf", "level": "(0/-1)", "series": ["Capture at the levels of Zr_Hf in monoclinic HfO₂", "Capture at the (0/-1) level of Zr_Hf in monoclinic HfO₂, alone and with a neighbouring defect", "Capture at the (0/-1) level of defects on a site of Hf in monoclinic HfO₂", "Capture at the (0/-1) level of Zr on a cation's site, in several hosts"], "method": "Every value is calculated by DFT, and not measured, in our plane-wave PAW DFT code. Each is under its method's name: the screened hybrid HSE06; DD-r²SCAN, which is r²SCAN with a share of 1/ε∞ = 0.22 of unscreened exact exchange; the middle-range hybrid HISS; or plain r²SCAN, whose gap is too narrow. The cell has 144 sites, on r²SCAN's lattice, with one mean-value k-point and smooth cutoffs centred on 510 eV (HSE06 and HISS) and 540 eV (DD-r²SCAN and r²SCAN). Each charge's start came from a search of many sites, shapes and spins in r²SCAN and HSE06, on an earlier build. HSE06 relaxed those starts. To find two states that a downhill path joins, one charge's structure is then given the other charge and relaxed. Each method relaxed both states at those spins, and followed each along the line through the minima, with closed shells kept unpolarised. Lower electronic states were searched for at both minima's structures, and not at the other points. The points take a looser SCF tolerance than the default, which moved a test's energy by under 0.2 meV. Where the carrier leaves its orbital on the defect, the difference of the two curves is extended as a straight line. Levels have Kumagai and Oba's correction (Phys. Rev. B 89, 195205), and count from that method's own band edges. The ions beyond the cell are added, as a second vibration that a point charge displaces, to the relaxation energies, Huang–Rhys factors, light, barriers and cross-sections. Cross-sections follow Alkauskas, Yan and Van de Walle (Phys. Rev. B 90, 075202), on each method's anharmonic curves. All take HSE06's electron–phonon coupling with the bands within 26 meV of the edge, uncorrected for the cell's charge, and a point charge's Sommerfeld factor at HSE06's harmonic mean mass. That analysis is by our own code. There is no spin–orbit coupling, dispersion term, vibrational entropy or narrowing of the gap by vibrations.", "lab_check": {"result": "This kind missed most of the marks that were set before it was compared with measurements. Only its levels passed. The figures are HSE06's, mostly for Si, Ge and GaN, and no gate oxide or silicon nitride was checked.", "levels": "Passed in HSE06 and DD-r²SCAN, and missed in the other two. 55 of 57 were found, and missed by 0.13 eV on average (10% of the gap), and by up to 0.67. DD-r²SCAN's missed by 0.13, HISS's by 0.18 and r²SCAN's by 0.28. Differences within a host missed by 0.14 eV, which is 90% of their mean size, though those over 0.2 eV had the right sign in 93% of pairs. The only three in oxides (Ga₂O₃ and ZnO) were all about 0.4 eV too shallow (34 to 71% of their depth). HSE06's gaps of GaN and AlN are 8% too narrow, and the other hybrids' 5 to 16% too wide. Oxides' gaps may be further off.", "relaxation_energies": "Missed. 20 were too large by 0.17 eV on average (53% of the measured mean), as an offset and not a factor, and the other hybrids' were larger still. In GaN about 0.07 eV of that comes from how the measured ones are defined. Changes within a host were good to 28%, and those over 0.1 eV had the right sign in 96% of pairs. Ten phonon energies were 37% too low, largely as they leave out the ions beyond the cell.", "light": "Missed. All 16 energies were too low, by 0.45 eV on average (17%; DD-r²SCAN's missed by 12% and HISS's by 11%) and by up to 1.3 in ZnO, though changes over 0.2 eV within a host all had the right sign. Ten widths in GaN were within 11% on average, but their order was unreliable.", "cross_sections": "Missed badly. 30 of 44 got a value. The 16 that release under three times their relaxation energy were off by a median factor of 10, and by up to 10⁵. The other 14 were off by a median factor of about 6,000, and by up to 10¹⁰ or more, nearly all too low, as were all 7 at attractive centres.", "barriers": "Missed. The cross-sections' own had a value for only 11, which missed by 0.02 eV on average, or as much as their size. Of the 16 classical barriers on the curves, 8 were under 0.1 eV, and the rest were 0.12 to 2.3 eV. So a high barrier or a small cross-section here doesn't show that the real capture is slow."}, "known_error": "A random sample, of 69 levels of 25 defects, was repeated in HSE06 in a cell about twice as large, at one k-point. In gaps over 2 eV the levels moved by 0.3% of the gap on average, the relaxation energies by 1.5% of their mean and the barriers by 5% of theirs. In narrower gaps those were 1.3%, 7% and 27%, the last mostly in a few cases. Cross-sections typically moved under twofold, but at worst by over 10⁵ (in Ge). By the later, fuller set of those repeats, about one in nine distances between the minima, and one in seven Huang–Rhys factors, moved by 10% or more. Searching 26 crossings in all coordinates changed their barriers by about 20% of their mean, and lowered 5 by over 0.1 eV. In a small cell, VASP's HSE06 repeated 172 sums of the two relaxation energies to 0.3% of their mean in the wider gaps, and to 0.5% in the narrower. In one more it ended in another electronic state, and was 55% higher. A barrier that rests on an extended curve is rough. Searching 61 defects again, with three times the random moves, found a lower state at 7 of their 183 stable charges (4%).", "definitions": "Q is the mass-weighted distance along the straight line from the higher charge's minimum (x = 0) to the lower's (x = 1). A charge's relaxation energy is its energy at the other's structure above its own minimum. Its phonon energy is from the cell's curvature along Q about that minimum, and its Huang–Rhys factor counts the phonons in its relaxation. A barrier on the curves is the least classical energy at which the two states meet, with the carrier at its band's edge. Tunnelling or a crossing off the line can make a real activation energy far lower, and a repulsive centre's field adds to it. Marcus's is (released − λ)²/4λ, for the mean relaxation energy λ, where the two are within twofold. A capture is inverted if it releases more than the final charge's relaxation energy. Light's energies are vertical ones, between the level and that band's edge. They're given where they lie in the gap and both charges keep the carrier on the defect, and don't show that it glows. A width is at half height, for a Gaussian. It takes one vibration along the line for all those in the cell, and so is narrower than they would give wherever soft and stiff ones both take part. A cross-section is for direct capture by many phonons alone, into one final structure, and is the coefficient over √(3kT/m), with the density-of-states mass. It leaves out capture through excited or hydrogen-like states, other vibrations, Auger capture and light, so a real one can be far larger. The carrier is taken to be in its band, though many oxides trap holes by themselves. A host's atom between the sites, with an empty site beside it, has sometimes just swung aside by about 1 Å, with its bonds whole. A small v is a vacancy.", "notes_with_values_in_HSE06_unless_they_name_another_method": ["In this host HSE06 traps a hole with no defect, about 0.11 eV from its band's edge. So a defect binds one only by as much as its level is deeper than that.", "Some of these results are doubtful; see the notes after them."], "band_gap_eV": {"HSE06": 5.72, "DD-r²SCAN": 6.58, "HISS": 6.58, "r²SCAN": 4.59}, "level_above_valence_band_eV": {"HSE06": 5.6, "DD-r²SCAN": 6.09, "HISS": 6.31, "r²SCAN": 4.71}, "distance_between_the_minima_u½Å": {"HSE06": 1.77, "DD-r²SCAN": 1.79, "HISS": 1.62, "r²SCAN": 1.26}, "longest_move_of_an_atom_Å": {"HSE06": 0.18, "DD-r²SCAN": 0.18, "HISS": 0.17, "r²SCAN": 0.13}, "part_of_each_relaxation_energy_from_ions_beyond_the_cell_eV": 0.28, "states": [{"charge": 0, "net_spin_μB": 0, "structure_in_HSE06": "One Zr lies on a 7-fold site of Hf, with 7 O at 2.04 to 2.26 Å.", "relaxation_energy_eV": {"HSE06": 0.89, "DD-r²SCAN": 0.96, "HISS": 0.97, "r²SCAN": 0.59}, "phonon_energy_meV": {"HSE06": 40, "DD-r²SCAN": 42, "HISS": 48, "r²SCAN": 40}, "Huang_Rhys_factor": {"HSE06": 19.0, "DD-r²SCAN": 19.0, "HISS": 18.0, "r²SCAN": 11.0}}, {"charge": -1, "net_spin_μB": 1, "structure_in_HSE06": "One Zr lies on a 7-fold site of Hf, with 7 O at 2.10 to 2.29 Å.", "relaxation_is_a_rough_one_from_an_extended_curve_in": "HSE06, DD-r²SCAN, HISS and r²SCAN", "relaxation_energy_eV": {"HSE06": 0.71, "DD-r²SCAN": 0.7, "HISS": 0.78, "r²SCAN": 0.48}, "phonon_energy_meV": {"HSE06": 35, "DD-r²SCAN": 38, "HISS": 43, "r²SCAN": 24}, "Huang_Rhys_factor": {"HSE06": 15.0, "DD-r²SCAN": 14.0, "HISS": 15.0, "r²SCAN": 12.0}}], "electron_capture": {"reaction": "Zr_Hf(0) + e⁻ → Zr_Hf(-1)", "centre": "neutral", "energy_released_eV": {"HSE06": 0.12, "DD-r²SCAN": 0.49, "HISS": 0.27, "r²SCAN": -0.13}, "barrier_rests_on_an_extended_curve_in": "HSE06, DD-r²SCAN and r²SCAN", "barrier_on_the_curves_eV": {"DD-r²SCAN": 0.02}, "Marcus's_barrier_eV": {"HSE06": 0.14, "DD-r²SCAN": 0.04, "HISS": 0.11, "r²SCAN": 0.2}, "absorbed_light_that_frees_the_carrier_eV": {"HSE06": 1.02, "DD-r²SCAN": 1.45, "HISS": 1.24, "r²SCAN": 0.46}, "doubts_on_the_cross_section": "A value over 2.7e-14 cm² passes what s-wave scattering allows at 300 K, so it only shows that the capture is very fast.", "direct_multiphonon_cross_section_at_300_K_cm²": {"HSE06": 1.2e-15, "DD-r²SCAN": 1e-13, "HISS": 3.6e-15, "r²SCAN": 2.6e-17}, "its_range_among_the_hybrids_in_decades": 1.9, "in_HSE06": {"coupling_eV_per_u½Å": 0.13, "coupling_taken_at": "Zr_Hf(-1)", "Sommerfeld_factor_at_300_K": 1.0, "coefficient_at_300_K_cm³_per_s": 1.1e-08, "cross_section_cm²": {"150 K": 3.3e-16, "450 K": 2.7e-15}, "its_activation_energy_near_300_K_eV": 0.06}}, "hole_capture": {"reaction": "Zr_Hf(-1) + h⁺ → Zr_Hf(0)", "centre": "attractive", "energy_released_eV": {"HSE06": 5.6, "DD-r²SCAN": 6.09, "HISS": 6.31, "r²SCAN": 4.71}, "barrier_rests_on_an_extended_curve_in": "r²SCAN", "barrier_on_the_curves_eV": {"HSE06": "over 2.5", "DD-r²SCAN": "over 2.5", "HISS": "over 2.5", "r²SCAN": "over 2.5"}, "Marcus's_barrier_eV": {"HSE06": "over 2.5", "DD-r²SCAN": "over 2.5", "HISS": "over 2.5", "r²SCAN": "over 2.5"}, "emitted_light_eV": {"HSE06": 4.7, "DD-r²SCAN": 5.13, "HISS": 5.33, "r²SCAN": 4.13}, "its_width_at_0_K_eV": {"HSE06": 0.53, "DD-r²SCAN": 0.55, "HISS": 0.57, "r²SCAN": 0.49}, "doubts_on_the_cross_section": "In HSE06 the capture releases over three times its relaxation energy, where one vibration gives far too little, and other routes usually take over. An attractive centre often captures much faster through its hydrogen-like states.", "direct_multiphonon_cross_section_at_300_K_cm²": {"HSE06": "under 1e-24", "DD-r²SCAN": "under 1e-24", "HISS": "under 1e-24", "r²SCAN": "under 1e-24"}, "in_HSE06": {"coupling_eV_per_u½Å": 0.012, "coupling_taken_at": "Zr_Hf(-1)", "Sommerfeld_factor_at_300_K": 15.0}}, "agreement_between_methods": {"the_level_lies": {"in the gap's upper half": "HSE06, DD-r²SCAN and HISS", "outside the gap": "r²SCAN"}, "the_lower_barrier_on_the_curves_is": {"the electron's": "HSE06, DD-r²SCAN, HISS and r²SCAN"}, "the_electron's_capture_is": {"not inverted": "HSE06, DD-r²SCAN, HISS and r²SCAN"}, "the_hole's_capture_is": {"inverted": "HSE06, DD-r²SCAN, HISS and r²SCAN"}, "range_of_λ_among_the_hybrids_as_percent_of_its_mean": 9}, "atoms_in_HSE06": {"orbital_that_takes_the_carrier": "By Löwdin's projections at x = 0.5 and one k-point, which can make like atoms differ, it has 43% on Zr1 (mostly d), 8% on Hf2 (mostly d) and 5% on Hf1 (mostly d), and 7% on the half of the atoms that is furthest from the defect.", "bonds_and_near_distances_that_change_most_Å_from_0_to_-1": ["Hf3–O5 2.241 → 2.128", "O2–Zr1 2.054 → 2.135", "O4–Zr1 2.149 → 2.227", "O5–Zr1 2.168 → 2.243", "O1–Zr1 2.042 → 2.104", "Hf4–O1 2.052 → 2.000"], "columns": "atom | place at x = 0, in Å from the defect's middle | move to x = 1, in Å | moments at x = 0 and 1, in μB | Bader charges likewise", "nearest_atoms": ["Zr1 | 0.00 0.00 0.00 | -0.05 -0.06 0.04 | 0.00 0.47 | 2.73 2.40", "O1 | 1.17 -1.51 -0.72 | 0.07 0.01 -0.07 | 0.00 0.03 | -1.35 -1.36", "O2 | 1.72 1.09 0.29 | 0.03 -0.02 0.00 | 0.00 0.01 | -1.35 -1.36", "O3 | 0.74 -0.66 1.90 | -0.03 0.01 0.03 | 0.00 0.01 | -1.35 -1.37", "O4 | -0.66 1.48 -1.41 | -0.02 0.01 -0.03 | 0.00 0.01 | -1.41 -1.41", "O5 | -1.57 -1.12 0.98 | -0.16 0.00 0.09 | 0.00 0.04 | -1.40 -1.44", "O6 | -1.14 -1.04 -1.64 | -0.02 -0.01 -0.02 | 0.00 0.02 | -1.41 -1.42", "O7 | -1.10 1.56 1.21 | -0.02 0.03 0.01 | 0.00 0.01 | -1.41 -1.41", "Hf1 | -0.44 -2.16 2.62 | -0.02 0.00 -0.01 | 0.00 0.06 | 2.77 2.73", "Hf2 | -2.23 -2.59 -0.43 | 0.05 0.03 0.01 | 0.00 0.10 | 2.77 2.71", "Hf3 | -2.66 0.43 2.18 | 0.00 0.00 0.01 | 0.00 0.03 | 2.77 2.75", "Hf4 | 2.89 -2.59 -0.44 | 0.00 0.00 -0.02 | 0.00 0.02 | 2.77 2.75"]}, "curves_in_HSE06": {"columns": "x | Q in u½Å | the cell's energy in eV above its own minimum, of Zr_Hf(0) | of Zr_Hf(-1). Brackets mark a point that the curve leaves out, as one charge's electrons are changing their state there or before it, and a dash one that wasn't obtained.", "points": ["-2.05 | -3.63 | 2.603 | (2.768)", "-1.50 | -2.67 | 1.402 | (1.599)", "-0.99 | -1.75 | 0.601 | (0.825)", "-0.48 | -0.85 | 0.141 | (0.382)", "0.00 | 0.00 | 0.000 | (0.229)", "0.25 | 0.44 | 0.038 | (0.183)", "0.50 | 0.89 | 0.153 | 0.100", "0.75 | 1.33 | 0.344 | 0.028", "1.00 | 1.77 | 0.610 | 0.000", "1.58 | 2.79 | 1.508 | 0.167", "2.08 | 3.68 | 2.612 | 0.612", "2.61 | 4.63 | 4.099 | 1.405", "3.17 | 5.62 | 6.001 | 2.601"]}, "host_crystal": {"primitive_cell_Å": ["5.1136 0.0000 -0.0068", "0.0000 5.1816 0.0000", "-0.8647 0.0000 5.2237"], "supercell_matrix": [[-1, 2, -1], [1, 2, 1], [2, -1, -1]], "nearest_image_Å": 12.4, "means_over_directions_in_r²SCAN": {"optical_permittivity": 4.55, "static_permittivity": 17.6, "mean_longitudinal_optical_phonon_meV": 83}, "masses_of_one_band_and_valley_in_HSE06": {"electron": {"density_of_states": 1.6, "harmonic_mean": 1.3}, "hole": {"density_of_states": 3.1, "harmonic_mean": 2.7}}}, "notes_on_the_results": {"notes_with_values_in_HSE06_unless_they_name_another_method": ["In r²SCAN the level lies outside the gap, so one of the two charges would give up its carrier to a band."]}, "run_times": ["HSE06 relaxation and search for lower electronic states in our DFT code, 3 runs (144 atoms): 30 to 38 s each on one H200.", "HSE06 in our DFT code: both charges' relaxations, the points of both curves, and the searches for lower electronic states (144 atoms): 228 s on one H200.", "HSE06 relaxation of the perfect supercell, and band edges in the primitive cell, in our DFT code (144 atoms): 19 s on one H200.", "HSE06 electron–phonon couplings with the band edges in our DFT code (144 atoms): 120 s on one H200.", "DD-r²SCAN in our DFT code: both charges' relaxations, the points of both curves, and the searches for lower electronic states (144 atoms): 317 s on one H200.", "DD-r²SCAN relaxation of the perfect supercell, and band edges in the primitive cell, in our DFT code (144 atoms): 17 s on one H200.", "HISS in our DFT code: both charges' relaxations, the points of both curves, and the searches for lower electronic states (144 atoms): 310 s on one H100.", "HISS relaxation of the perfect supercell, and band edges in the primitive cell, in our DFT code (144 atoms): 49 s on one H200.", "r²SCAN in our DFT code: both charges' relaxations, the points of both curves, and the searches for lower electronic states (144 atoms): 925 s on 32 vCPUs (Intel Xeon).", "r²SCAN relaxation of the perfect supercell, and band edges in the primitive cell, in our DFT code (144 atoms): 20 s on 32 vCPUs (AMD EPYC)."]}